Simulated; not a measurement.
{"formula": "C14H14CuIN2O2", "space_group": "Pc", "property": "band gap", "method": {"name": "HSE06, without phonons or spin–orbit coupling, but for the values that name the coupling", "program": "dft", "known_error": "In our tests on 80 compounds of Cu or Ag, HSE06 missed the measured gap by 0.35 eV on average, and was usually too narrow."}, "notes": ["The change that spin–orbit coupling makes to the gap is from HSE06 made self-consistent with it.", "Coordinates of k are in the reciprocal axes of the conventional cell.", "The remaining notes are on the crystal's structure and ground state.", "r²SCAN binds monovalent Cu in halides too weakly against divalent Cu and the metal, by 0.3 to 0.5 eV for each Cu atom in our tests against measurement. So it makes the real CuCl, CuBr and CuI unstable, and halides with less Cu too stable."], "structure": {"cell": {"a": 12.209, "b": 4.103, "c": 14.932, "beta": 107.27}, "sites": [["N", "2a", -0.0001, 0.0294, -0.0014], ["N", "2a", 0.2717, 0.024, 0.5642], ["H", "2a", 0.0788, 0.2641, 0.6122], ["H", "2a", 0.1921, 0.2718, 0.1384], ["H", "2a", 0.328, 0.1622, 0.292], ["H", "2a", 0.3665, 0.321, 0.504], ["H", "2a", 0.4076, 0.1652, 0.914], ["H", "2a", 0.5148, 0.1323, 0.423], ["H", "2a", 0.5205, 0.4302, 0.6534], ["H", "2a", 0.5543, 0.2542, 0.9763], ["H", "2a", 0.7133, 0.264, 0.2712], ["H", "2a", 0.7554, 0.1187, 0.7366], ["H", "2a", 0.7545, 0.451, 0.9676], ["H", "2a", 0.8612, 0.1791, 0.2832], ["H", "2a", 0.9059, 0.3257, 0.8917], ["H", "2a", 0.9438, 0.1449, 0.7], ["Cu", "2a", 0.1355, 0.0007, 0.4505], ["C", "2a", 0.0068, 0.103, 0.5824], ["C", "2a", 0.2648, 0.1128, 0.1441], ["C", "2a", 0.3428, 0.0522, 0.2307], ["C", "2a", 0.3639, 0.2126, 0.5695], ["C", "2a", 0.4359, 0.1507, 0.7361], ["C", "2a", 0.4479, 0.2772, 0.6527], ["C", "2a", 0.4972, 0.1296, 0.9161], ["C", "2a", 0.5173, 0.2518, 0.8276], ["C", "2a", 0.7555, 0.2725, 0.1428], ["C", "2a", 0.7723, 0.1436, 0.2399], ["C", "2a", 0.8259, 0.294, 0.002], ["C", "2a", 0.8373, 0.1695, 0.0914], ["C", "2a", 0.9087, 0.2215, 0.9591], ["C", "2a", 0.9294, 0.0366, 0.6313], ["O", "2a", 0.5955, 0.4394, 0.8292], ["O", "2a", 0.6788, 0.4652, 0.1063], ["I", "2a", 0.1358, 0.4997, 0.8426]], "relaxed_in": "r²SCAN+rVV10", "starting_structure": "a measured one from the Crystallography Open Database"}, "values": {"band_gap_eV": 1.65, "gap_type": "direct", "valence_top_at": "Γ", "conduction_bottom_at": "Γ", "least_direct_gap_eV": 1.65, "band_gap_with_spin_orbit_eV": 1.6, "least_direct_gap_with_spin_orbit_eV": 1.6}, "ground_state": {"method": "r²SCAN+rVV10", "program": "dft", "energy_above_hull_meV_per_atom": 211, "band_gap_eV": 0.92, "band_gap_with_spin_orbit_eV": 0.89, "magnetic_order": "none"}, "notes_on_the_results": {"notes": ["The valence bands are as high at the zone-boundary point k = (0.5, 0, 0), to within 0.01 eV.", "The remaining notes are on the crystal's structure and ground state.", "Its volume ends 6% smaller than in the measured structure from which it began. The calculation leaves out thermal and zero-point expansion."]}, "run_times": {"this_property": ["HSE06 single point with band energies (68 atoms, 18 k-points, bands at 6 k-points): 47 s on 32 vCPUs (AMD EPYC).", "HSE06 single point with band energies (68 atoms, 6 k-points, bands at 1 k-point): 32 s on 16 vCPUs (AMD EPYC).", "HSE06+SOC single point with band energies (68 atoms, 6 k-points, bands at 1 k-point): 2.1 min on 32 vCPUs (AMD EPYC).", "Together these used 1.7 vCPU-hours."]}}